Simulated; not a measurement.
{"formula": "CaMg3Bi3", "space_group": "R-3", "property": "Bader charges", "method": {"name": "r²SCAN+rVV10, with Bader's analysis of the density", "program": "our DFT code", "known_error": "In our tests on over 100 crystals, our DFT code's and VASP's mean charges of an element differed by 0.01 e in the median, and by about 0.3 e at most, in perchlorates, where our DFT code's match a calculation with all the electrons."}, "notes": ["A Bader charge is not an oxidation state: in a salt it's usually smaller, and in an alloy it also counts how the atoms share the space.", "Our own script averages the atoms' charges, and gives any maximum of the density on a bond between two like atoms of a non-metal or metalloid to those atoms.", "Electrons between the atoms, as in an electride, count as an atom's unless the density has a maximum there.", "The values leave out spin–orbit coupling."], "values": {"mean_charges_e": {"Ca": 1.4, "Mg": 1.5, "Bi": -1.96}, "mean_basin_volumes_Å3": {"Ca": 15.4, "Mg": 8.5, "Bi": 58.8}}, "structure": {"cell": {"a": 8.201, "c": 22.404}, "sites": [["Ca", "6c", 0, 0, 0.1662], ["Mg", "18f", -0.0003, 0.336, 0.3773], ["Bi", "18f", -0.0008, 0.3268, 0.5772]], "relaxed_in": "r²SCAN+rVV10", "starting_structure": "a calculated one from the Alexandria database"}, "ground_state": {"method": "r²SCAN+rVV10", "program": "our DFT code", "energy_above_hull_meV_per_atom": 107, "magnetic_order": "none"}, "notes_on_the_results": {"notes": ["The remaining notes are on the crystal's structure and ground state.", "Spin–orbit coupling takes the ground state's density of states at the Fermi level from 0.49 to 0.32 per eV per atom."]}, "run_times": {"this_property": ["Our DFT code, r²SCAN+rVV10 single point with Bader charges (14 atoms, 6×6×6 k-mesh): 25 s on 16 vCPUs (Intel Xeon)."]}}